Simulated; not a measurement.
{"formula": "CeHf7O16", "space_group": "P1", "property": "large polarons", "method": {"name": "r²SCAN, by Fröhlich's model and Feynman's solution of it, from the band masses, the Born charges and the vibrations at Γ", "program": "dft", "known_error": "In our tests on six simple semiconductors and halides, the electrons' coupling lay within 20% of the value that follows from measurements in five (listed by Devreese, arXiv:cond-mat/0004497) and was half of it in CuCl (whose measured phonon we took from memory), and holes, edges of d or f bands and compounds of Pb, Bi or Po weren't tested."}, "notes": ["Spin–orbit coupling is left out. Where an edge is made of the levels of Hf, other than s levels, it can change that carrier's mass severalfold, and the other values change with the mass.", "A semilocal functional puts the empty 4f levels of Ce too low, which tends to make the screening too strong. An electron in those levels may really stay on one atom, which the model leaves out.", "Masses are in electron masses, at the polar phonons' energy from each band edge, and α is the Fröhlich coupling. The model leaves out short-range forces, which can trap a carrier whatever its α.", "The remaining notes are on the crystal's structure and ground state.", "The gap in r²SCAN is typically 20 to 30% too narrow, by our tests.", "With spin–orbit coupling a gap in r²SCAN is usually too narrow, so it needn't be nearer the real one than the gap without."], "caution": "The crystal's structure or ground state is in some doubt; see the notes after the results.", "structure": {"cell": {"a": 7.175, "b": 7.263, "c": 7.323, "alpha": 60.39, "beta": 60.82, "gamma": 89.68}, "sites": [["Ce", "1a", 0.0023, 0.0022, -0.0019], ["Hf", "1a", 0.0262, 0.5426, 0.9484], ["Hf", "1a", 0.0468, 0.026, 0.4463], ["Hf", "1a", 0.4942, 0.0048, 0.5104], ["Hf", "1a", 0.5095, 0.4938, 0.0093], ["Hf", "1a", 0.522, 0.0413, 0.9453], ["Hf", "1a", 0.5367, 0.5188, 0.4494], ["Hf", "1a", 0.9918, 0.5157, 0.5098], ["O", "1a", 0.0025, 0.3403, 0.8346], ["O", "1a", 0.1247, 0.8931, 0.7357], ["O", "1a", 0.1734, 0.8742, 0.2228], ["O", "1a", 0.1776, 0.3576, 0.1166], ["O", "1a", 0.3072, 0.4824, 0.3537], ["O", "1a", 0.3712, 0.6757, 0.6178], ["O", "1a", 0.4018, 0.1703, 0.697], ["O", "1a", 0.4065, 0.116, 0.2439], ["O", "1a", 0.4896, 0.8112, 0.8515], ["O", "1a", 0.6162, 0.3974, 0.7494], ["O", "1a", 0.6561, 0.8439, 0.1289], ["O", "1a", 0.6726, 0.3887, 0.2016], ["O", "1a", 0.8153, 0.0088, 0.3499], ["O", "1a", 0.8731, 0.1701, 0.6353], ["O", "1a", 0.8761, 0.6771, 0.7083], ["O", "1a", 0.8963, 0.6036, 0.2544]], "relaxed_in": "r²SCAN", "starting_structure": "an ordered model of a disordered alloy, made by putting other elements into a structure from the Materials Project or the Crystallography Open Database and relaxing it with the learned potential PET-OMat"}, "values": {"electron_frohlich_coupling": 24.3, "electron_polaron_binding_meV": null, "electron_polaron_mass_m_e": null, "hole_frohlich_coupling": 3.55, "hole_polaron_binding_meV": 269, "hole_polaron_mass_m_e": 6.8, "mean_longitudinal_polar_phonon_meV": 72}, "ground_state": {"method": "r²SCAN", "program": "dft", "energy_above_hull_meV_per_atom": 44, "magnetic_order": "none"}, "notes_on_the_results": {"notes": ["ε∞ is 5.03 and ε₀ is 24.5, and 1/ε∞ − 1/ε₀, as a mean over directions, is 0.158. The longitudinal polar modes that screen most lie between 51 and 92 meV.", "Electrons: the conductivity mass is 1200, and α uses ⟨√m⟩² = 120. Summed over the polar modes, α is 24.31, and with a mean phonon of 72 meV the length √(ħ/2mω) is 0.7 Å. The polaron is bound by 4720 meV, and its mass is 9800000. With the band's anisotropy, the coupling adds to the polaron's mass, to first order, as α = 28.54 would in a round band. By direction and band, the masses run from about 66 to 550 or more, so one mass stands for them only roughly. The polaron's binding and mass count as no value, since so strongly coupled a carrier may well trap itself and hop, which a large polaron's model doesn't describe. Many carriers would lie further from the edge than the band was followed, so the conductivity mass and the polaron's mass are rough.", "Holes: the conductivity mass is 2.7, and α uses ⟨√m⟩² = 2.6. Summed over the polar modes, α is 3.55, and with a mean phonon of 72 meV the length √(ħ/2mω) is 4.5 Å. The polaron is bound by 269 meV, and its mass is 6.8. With the band's anisotropy, the coupling adds to the polaron's mass, to first order, as α = 4.11 would in a round band. By direction and band, the masses run from about 1.2 to 6.0 or more, so one mass stands for them only roughly. So heavy a carrier, with so short a length, may really be a small polaron, which this model doesn't describe. The band is no ellipsoid, and by a rough estimate its warping could change the polaron's mass by a tenth to a fifth.", "Each band within 0.12 eV of an edge is calculated out to 0.4 Å⁻¹ from it, and interpolated smoothly between the calculated directions. The conductivity mass is from the carriers' mean squared speed in those bands, by Boltzmann's weights. Their kT is set to two fifths of the phonons' energy, so that a parabolic band's current would be carried at that energy.", "For the coupling and the range of masses, a band is taken as a parabola in each direction, which understates α and the polaron's mass where it flattens further out. Where it doesn't reach the phonons' energy, the parabola is fitted where it comes nearest to that, and is rough. In the coupling, a split-off band counts by its Boltzmann factor at 300 K, or is left out if it's over 0.04 eV away and flat in some direction. A polaron's mass is the conductivity mass times the factor that Feynman's whole solution gives for the ellipsoid that best fits its band.", "The remaining notes are on the crystal's structure and ground state.", "The ground state's band edges weren't searched for again with spin–orbit coupling, so its gap with that may be too wide."]}, "run_times": {"this_property": ["r²SCAN DFPT Γ-point phonons, permittivity and Born charges with their ground state (24 atoms, 60 k-points, 96-point k-mesh for the field's response in a reduced basis): 1.9 h on 16 vCPUs (AMD EPYC).", "r²SCAN single point with band energies, 2 runs (24 atoms, 36 k-points, bands at 189 k-points): 69 to 81 s each on 16 vCPUs (AMD EPYC).", "Together these used 31 vCPU-hours."]}}